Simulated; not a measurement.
{"material": "amorphous La₅₀Bi₃₉Hf₁₁ oxide", "nominal_atomic_percent": {"Bi": 15.26, "Hf": 4.31, "La": 19.57, "O": 60.86}, "how_its_cells_were_made": "The learned potential PET-MAD-S 1.6 cooled 6 melts of about 98 atoms (starting temperature 4100 to 4400 K) at 89 to 280 K/ps, with its pressure corrected to DFT's, to 45% of their starting temperature, and then to 300 K in a few ps. VASP, in r²SCAN+rVV10 without spin, then relaxed each glass's atoms and volume at 0 K. Springs kept the hot anions from pairing. So fast a quench leaves more disorder than a real glass has, and the composition may really crystallise or unmix.", "cell": "Number 3 of 6. One cell's values scatter about the glass's.", "atoms_in_the_cell": {"Bi": 15, "Hf": 5, "La": 19, "O": 61}, "structure": {"method": "A learned potential's quench, last relaxed in r²SCAN+rVV10 by our DFT code.", "cubic_cell_side_angstrom": 12.028, "positions_angstrom": {"Bi": [[0.71, 6.95, 8.4], [5.56, 2.43, 8.33], [5.29, 0.5, 5.63], [5.81, 6.69, 7.86], [11.63, 2.96, 0.76], [3.64, 5.45, 5.11], [8.11, 10.98, 4.17], [2.18, 0.47, 0.89], [6.01, 0.03, 10.7], [10.93, 1.44, 4.23], [9.55, 7.64, 6.34], [11.44, 9.94, 2.08], [2.8, 4.24, 8.93], [9.7, 11.76, 10.24], [4.15, 9.07, 10.52]], "Hf": [[5.67, 5.79, 2.71], [8.74, 1.38, 6.86], [2.27, 11.28, 4.33], [1.07, 8.23, 5.01], [5.15, 8.63, 4.85]], "La": [[2.01, 2.23, 5.94], [0.58, 9.66, 10.79], [1.65, 1.0, 9.54], [7.69, 4.3, 5.14], [11.07, 4.17, 7.26], [11.48, 10.7, 7.09], [11.87, 6.38, 0.51], [3.02, 3.51, 2.3], [9.45, 7.62, 9.88], [7.28, 10.18, 7.77], [7.72, 9.03, 0.42], [3.25, 10.28, 7.59], [5.76, 5.35, 11.26], [5.25, 11.13, 2.07], [8.5, 3.56, 10.09], [8.7, 5.4, 1.04], [11.88, 5.19, 4.07], [6.38, 2.42, 1.76], [2.76, 8.23, 2.16]], "O": [[9.13, 11.82, 8.21], [5.04, 4.15, 4.13], [7.54, 7.73, 8.26], [0.44, 8.58, 0.96], [7.13, 1.54, 9.65], [5.93, 6.74, 4.57], [7.47, 10.59, 10.26], [0.24, 11.31, 0.77], [5.02, 4.37, 1.27], [8.0, 5.84, 10.6], [4.87, 6.94, 9.72], [4.9, 8.93, 2.9], [1.61, 10.06, 5.9], [1.29, 1.79, 2.17], [4.26, 10.67, 5.12], [2.6, 10.8, 10.06], [5.0, 8.49, 7.02], [10.29, 0.35, 5.9], [11.81, 7.37, 10.35], [3.71, 3.86, 7.08], [0.71, 0.39, 4.8], [9.03, 2.43, 5.06], [1.1, 4.44, 1.12], [1.03, 8.96, 8.32], [6.81, 0.4, 0.55], [3.65, 6.09, 2.84], [10.01, 9.8, 10.92], [9.53, 7.49, 0.37], [1.1, 3.25, 8.16], [3.12, 8.1, 4.8], [7.6, 10.1, 2.28], [0.8, 6.54, 6.12], [5.34, 9.78, 0.06], [9.73, 9.2, 7.81], [10.62, 6.53, 7.97], [7.03, 9.51, 5.2], [11.14, 8.75, 5.48], [2.87, 11.02, 2.35], [3.55, 2.55, 9.81], [7.45, 11.99, 6.15], [11.8, 2.99, 5.35], [0.98, 9.77, 3.46], [5.27, 11.42, 7.79], [9.69, 2.69, 8.15], [6.55, 6.76, 1.15], [4.24, 1.51, 1.55], [7.42, 3.53, 0.07], [0.86, 7.12, 3.33], [7.14, 2.74, 6.86], [2.19, 0.36, 7.4], [6.48, 0.33, 3.7], [9.84, 5.3, 5.56], [3.32, 1.02, 4.48], [2.09, 4.17, 4.41], [11.72, 11.52, 9.39], [2.75, 8.21, 11.72], [0.65, 2.06, 11.29], [7.37, 4.56, 2.88], [10.47, 4.37, 11.49], [10.64, 5.31, 2.24], [6.16, 4.2, 9.24]]}}, "density": {"method": "The volume that VASP's r²SCAN+rVV10 gave after the learned potential's quench.", "known_error": "It was 4% from the measured density (root mean square) in 45 oxide glasses and dense films.", "g_per_cm3": 7.29}, "thermal_conductivity": {"method": "Calculated by the harmonic theory of Allen and Feldman, in r²SCAN+rVV10 without spin, by our plane-wave PAW DFT code. That relaxed the cell's atoms again at its volume, to 0.003 eV/Å, and found its force constants by perturbation theory, at 500 eV and Γ. They were interpolated to 4×4×4 wavevectors, with the long-ranged forces of the Born charges. A mode's diffusivity sums its couplings to the others by the heat flux, and we gave that sum's delta function a Gaussian's standard deviation of 0.79 meV, which is four spacings of the lower half of the modes. The modes have Bose–Einstein statistics, and the structure is frozen at every temperature. Anharmonicity, the long free paths of sound waves, any electrons' heat and a film's interfaces are left out.", "known_error": "It usually reads low, and it failed its check on films. For about 55 bulk oxide glasses at room temperature, it gave a median 0.8 of the measured value, and 0.65 to 1.1 for eight in ten. About a quarter of those were measured as diffusivities, which we multiplied by our own heat capacities. For 19 oxide and nitride films the median was 0.8 too, but that range was 0.5 to 1.6, and it predicted the changes between one laboratory's films no better than assuming none. In–Zn and In–Ga–Zn oxides read 0.45 to 0.75, and no oxide of Hf or Zr could be checked. Other temperatures are nearly unchecked, and the cold values can be much lower still, as Si₃N₄'s was at 100 K.", "at_300_k_w_per_m_k": 0.608, "along_x_y_and_z_at_300_k_w_per_m_k": [0.605, 0.601, 0.618], "by_temperature_w_per_m_k": {"100 K": 0.343, "150 K": 0.451, "200 K": 0.526, "250 K": 0.575, "300 K": 0.608, "400 K": 0.647, "500 K": 0.668, "600 K": 0.68}}, "dielectric_response": {"method": "Perturbation theory in r²SCAN+rVV10 by our DFT code, on a shifted 2×2×2 mesh, with the ions' part from the harmonic modes at Γ. One soft mode can dominate that part in a cell.", "known_error": "These weren't themselves checked against measurements. In 356 oxide cells both constants were a median 2% above those of a method in VASP, whose static constant erred by about 25% against measured oxides. That one was 1.6 to 1.8 times too high for five of nine films with much La or Zr, and only 0.4 to 0.6 of the four highest measured constants, those of Nb₂O₅, SrTa₂O₆, LaLuO₃ and a bismuth borate.", "electronic_dielectric_constant": 4.52, "static_dielectric_constant": 23.8, "mean_born_charges_e": {"Bi": 3.46, "Hf": 4.93, "La": 4.19, "O": -2.56}}, "notes_on_the_results": {"remarks": ["1 of the 6 melts showed Bragg peaks at first, and ended amorphous only when cooled again, faster."]}, "run_times": ["r²SCAN+rVV10 relaxation, perturbation theory with a field and Allen–Feldman sums in our DFT code (100 atoms): 942 s on 16 vCPUs (AMD EPYC)."]}